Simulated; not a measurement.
{"formula": "Pd2Ag2Al", "space_group": "I4/mmm", "property": "electric field gradients and quadrupole couplings", "method": {"name": "r²SCAN", "program": "our DFT code", "known_error": "In our tests on 74 crystals, 83 quadrupole couplings of various elements lay typically 10% from the measured ones, and within 25% four times in five, though small ones can be far off."}, "notes": ["The gradients are for atoms at rest. Vzz is the tensor's principal value of largest size. A coupling is the size of eQVzz/h, for the isotope's tabulated quadrupole moment Q (Stone, IAEA, INDC(NDS)-0833, 2021).", "The gradient at Pd is what is left of large parts that cancel. In our repeats of gradients over 0.3 × 10²¹ V/m² that passed our other checks, our DFT code's and VASP's sizes differed by over a quarter at 3 of 36 sites of Pd and 12 of 55 of Pt."], "caution": "Some of these results are doubtful; see the notes after them.", "values": {"sites": {"Pd": {"Vzz_1e21_V_per_m2": 2.02, "asymmetry": 0.0, "isotope": "105Pd", "quadrupole_coupling_size_MHz": 32.2, "highest_NQR_line_MHz": 9.67}, "Ag": {"Vzz_1e21_V_per_m2": -0.71, "asymmetry": 0.0}, "Al": {"Vzz_1e21_V_per_m2": -0.58, "asymmetry": 0.0, "Vzz_axis": "along c", "isotope": "27Al", "quadrupole_coupling_size_MHz": 2.06, "highest_NQR_line_MHz": 0.618}}}, "structure": {"cell": {"a": 2.913, "c": 18.276}, "sites": [["Pd", "4e", 0, 0, 0.4158], ["Ag", "4e", 0, 0, 0.1944], ["Al", "2a", 0, 0, 0]], "relaxed_in": "r²SCAN", "starting_structure": "a calculated one from the Alexandria database"}, "ground_state": {"method": "r²SCAN", "program": "our DFT code", "energy_above_hull_meV_per_atom": 0, "magnetic_order": "none"}, "notes_on_the_results": {"notes": ["By Löwdin's projections, Al's p orbital along the axis of Vzz holds 0.85 electrons, and the two across it 0.72 each on average. These counts move charge from anions to cations, so they compare only between sites with like neighbours, and to about 0.03 electron. In our tests an imbalance of under 0.2 electron followed the gradient poorly.", "At Pd and Ag, a coarser mesh of k-points may change the gradient by up to a quarter, or by 0.04 × 10²¹ V/m² where it is small."]}, "run_times": {"this_property": ["Our DFT code, r²SCAN single point with electric field gradients, 2 runs (5 atoms): 21 s (2,592 k-points) and 30 s (5,400 k-points) on 4 vCPUs (AMD EPYC).", "Our DFT code, r²SCAN single point (5 atoms, 1,152 k-points): 15 s on 4 vCPUs (AMD EPYC).", "Together these used 4.4 vCPU-minutes."]}}